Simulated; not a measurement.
{"formula": "V2MoPt", "space_group": "P4/mmm", "property": "Bader charges", "method": {"name": "r²SCAN, with Bader's analysis of the density", "program": "our DFT code", "known_error": "In our tests on over 100 crystals, our DFT code's and VASP's mean charges of an element differed by 0.01 e in the median, and by about 0.3 e at most, in perchlorates, where our DFT code's match a calculation with all the electrons."}, "notes": ["A Bader charge is not an oxidation state: in a salt it's usually smaller, and in an alloy it also counts how the atoms share the space.", "Our own script averages the atoms' charges, and gives any maximum of the density on a bond between two like atoms of a non-metal or metalloid to those atoms.", "Electrons between the atoms, as in an electride, count as an atom's unless the density has a maximum there.", "The values leave out spin–orbit coupling.", "The remaining notes are on the crystal's structure and ground state.", "r²SCAN can give a metal moments that are too large, or that the real one lacks, and can choose the wrong order."], "values": {"mean_charges_e": {"V": 1.0, "Mo": -0.27, "Pt": -1.74}, "mean_basin_volumes_Å3": {"V": 10.0, "Mo": 17.0, "Pt": 20.9}}, "structure": {"cell": {"a": 4.247, "c": 3.208}, "sites": [["V", "2e", 0, 0.5, 0.5], ["Mo", "1a", 0, 0, 0], ["Pt", "1c", 0.5, 0.5, 0]], "relaxed_in": "r²SCAN", "starting_structure": "a calculated one from the Alexandria database"}, "ground_state": {"method": "r²SCAN", "program": "our DFT code", "energy_above_hull_meV_per_atom": 88, "magnetic_order": "ferrimagnetic"}, "run_times": {"this_property": ["Our DFT code, r²SCAN single point with Bader charges (4 atoms, 3,388 k-points, spin-polarised): 52 s on 4 vCPUs (AMD EPYC)."]}}